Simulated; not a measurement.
{"formula": "Ag6Mo10O33", "space_group": "P-1", "property": "relaxed structure and ground state", "method": {"name": "r²SCAN0", "program": "dft", "in_general": "The crystal is relaxed with density functional theory in a plane-wave PAW code, using r²SCAN0, a hybrid of r²SCAN with a quarter of exact exchange, with spin. DFT starts from a learned potential's guess (PET-MAD or PET-OMat) where that lies near the starting structure, and from the starting structure too where the guess goes far. A few collinear magnetic orders are tried wherever a moment survives, and the relaxation keeps the starting symmetry unless such an order lowers it. All this is at 0 K, for perfectly ordered crystals, without zero-point energy, spin–orbit coupling, a Hubbard U or long-range dispersion forces. Here r²SCAN relaxes each crystal first and searches its magnetic orders. r²SCAN0 then relaxes it again on a coarser k-mesh, and its energy is corrected to the usual mesh by the change that r²SCAN shows between the two. In HSE06, where we tested it, that leaves an error of about 2 meV per atom in an insulator, and up to 20 in a metal. Where both functionals give a crystal no moments and a gap of over 0.15 eV, and r²SCAN shows that the coarser mesh displaces its structure, that is corrected in the same way."}, "structure": {"cell": {"a": 7.491, "b": 8.245, "c": 11.275, "alpha": 83.03, "beta": 77.04, "gamma": 74}, "sites": [["Ag", "2i", 0.1626, 0.4758, 0.2069], ["Ag", "2i", 0.3478, 0.0077, 0.2488], ["Ag", "2i", 0.4808, 0.4529, 0.7607], ["Mo", "2i", 0.0707, 0.7675, 0.5088], ["Mo", "2i", 0.1477, 0.2001, 0.9699], ["Mo", "2i", 0.1811, 0.0008, 0.6833], ["Mo", "2i", 0.2943, 0.797, 0.9826], ["Mo", "2i", 0.432, 0.2257, 0.4902], ["O", "1a", 0, 0, 0], ["O", "2i", 0.0298, 0.0085, 0.3775], ["O", "2i", 0.0373, 0.6282, 0.6286], ["O", "2i", 0.0973, 0.1691, 0.7721], ["O", "2i", 0.1091, 0.673, 0.0202], ["O", "2i", 0.1778, 0.2062, 0.1147], ["O", "2i", 0.1818, 0.6525, 0.3872], ["O", "2i", 0.1847, 0.1739, 0.5178], ["O", "2i", 0.2158, 0.8309, 0.7861], ["O", "2i", 0.2501, 0.3485, 0.8884], ["O", "2i", 0.2951, 0.8263, 0.5317], ["O", "2i", 0.331, 0.7972, 0.1267], ["O", "2i", 0.3471, 0.0047, 0.9194], ["O", "2i", 0.3885, 0.3768, 0.5877], ["O", "2i", 0.402, 0.3282, 0.353], ["O", "2i", 0.4414, 0.0143, 0.62], ["O", "2i", 0.4869, 0.6534, 0.9135]], "relaxed_in": "r²SCAN0", "starting_structure": "a calculated one from the Materials Project", "before_relaxation": {"space_group": "P-1", "cell": {"a": 7.667, "b": 8.442, "c": 11.47, "alpha": 82.43, "beta": 77.37, "gamma": 73.87}, "sites": [["Ag", "2i", 0.1618, 0.478, 0.2111], ["Ag", "2i", 0.3465, 0.0054, 0.2482], ["Ag", "2i", 0.4448, 0.4763, 0.7622], ["Mo", "2i", 0.0717, 0.7691, 0.51], ["Mo", "2i", 0.144, 0.1979, 0.9696], ["Mo", "2i", 0.1835, 0.0003, 0.6818], ["Mo", "2i", 0.2967, 0.7968, 0.9849], ["Mo", "2i", 0.4312, 0.2256, 0.4888], ["O", "1a", 0, 0, 0], ["O", "2i", 0.0312, 0.0079, 0.3786], ["O", "2i", 0.0375, 0.6272, 0.6323], ["O", "2i", 0.0976, 0.1676, 0.7729], ["O", "2i", 0.1128, 0.6703, 0.0242], ["O", "2i", 0.1725, 0.203, 0.1175], ["O", "2i", 0.1845, 0.6534, 0.3881], ["O", "2i", 0.1849, 0.1757, 0.5182], ["O", "2i", 0.2192, 0.8287, 0.7875], ["O", "2i", 0.2456, 0.3508, 0.8883], ["O", "2i", 0.2958, 0.826, 0.5342], ["O", "2i", 0.337, 0.7961, 0.1305], ["O", "2i", 0.3489, 0.0055, 0.9206], ["O", "2i", 0.39, 0.3751, 0.5887], ["O", "2i", 0.4022, 0.3348, 0.3491], ["O", "2i", 0.4461, 0.0126, 0.6207], ["O", "2i", 0.4904, 0.6521, 0.9153]]}}, "values": {"volume_Å3_per_atom": 13.29, "density_g_per_cm3": 5.45, "formation_energy_eV_per_atom": -1.676, "band_gap_eV": 4.36, "least_direct_gap_eV": 4.37, "magnetic_order": "none"}, "notes_on_the_results": {"notes": ["Relaxed Ag₆Mo₁₀O₃₃: space group P-1, 49 atoms in the primitive cell, 13.29 Å³ per atom, 5.45 g/cm³", "Neighbours: Ag1 has 6 O at 2.34 to 2.69 Å and 1 Ag at 2.99 Å [1 more O at 3.04 Å]. Ag2 has 5 O at 2.35 to 2.61 Å. Ag3 has 6 O at 2.28 to 2.68 Å and 1 Ag at 2.99 Å [distorted AgO₆ trigonal prism; 1 more O at 3.21 Å]. Mo1 has 6 O (2 at 1.68 to 1.69, 2 at 1.92 to 1.95 and 2 at 2.23 to 2.32 Å, the nearest two 106° apart) [MoO₆ octahedron, uneven bonds, angles 72 to 106°]. Mo2 and Mo3 have 6 O (4 at 1.69 to 1.95 and 2 at 2.18 to 2.40 Å) [MoO₆ octahedron, uneven bonds, angles 72 to 105°]. Mo4 has 6 O (4 at 1.69 to 1.89 and 2 at 2.36 to 2.38 Å) [MoO₆ octahedron, uneven bonds, angles 73 to 104°]. Mo5 has 6 O (2 at 1.68 to 1.70 and 4 at 1.93 to 2.32 Å, the nearest two 106° apart) [MoO₆ octahedron, uneven bonds, angles 72 to 106°]. O1 has 4 Mo (2 at 2.18 and 2 at 2.36 Å). O2 has 3 Mo (1 at 1.88, 1 at 2.23 and 1 at 2.32 Å) and 1 Ag at 2.49 Å. O3, O10 and O14 have 1 Mo at 1.68 to 1.69 Å and 1 Ag at 2.28 to 2.41 Å (Mo–O–Ag 144 to 157°). O4 and O9 have 2 Mo (1 at 1.70 to 1.71 and 1 at 2.38 to 2.40 Å) (130 to 132° apart). O5 and O13 have 2 Mo at 1.88 to 1.91 Å (115 to 117° apart) and 1 Ag at 2.53 to 2.61 Å. O6, O12 and O17 have 1 Mo at 1.69 to 1.71 Å and 2 Ag at 2.39 to 2.66 Å. O7 has 1 Mo at 1.69 Å and 2 Ag at 2.68 and 2.69 Å. O8 and O11 have 3 Mo (2 at 1.92 to 1.96 and 1 at 2.21 to 2.23 Å, the nearest two 149° apart). O15 has 1 Mo at 1.70 Å and 2 Ag at 2.34 and 2.65 Å. O16 has 3 Mo (1 at 1.95, 1 at 2.13 and 1 at 2.32 Å) and 1 Ag at 2.35 Å. The shortest Mo–Mo distance is 3.20 Å and Ag–Mo 3.62 Å.", "DFT ends in this structure both from the starting structure and from a learned potential's guess.", "Formation energy: −1.676 eV per atom, from fcc Ag (space group Fm-3m), bcc Mo (space group Im-3m) and O₂ molecules.", "Magnetism: no moments.", "r²SCAN had relaxed the crystal to 13.31 Å³ per atom.", "Band gap (r²SCAN0): 4.36 eV, indirect, from the zone-boundary point k = (0.5, 0, 0.5) to the zone-boundary point k = (0.5, 0, 0). At their nearest, the two edges' k-points lie 0.29 Å⁻¹ apart. The least direct gap is 4.37 eV, at the zone-boundary point k = (0.5, 0, 0.5). On this structure r²SCAN's gap is 2.27 eV, and its least direct gap is 2.29 eV. Here k is in the reciprocal axes of the conventional cell."]}, "run_times": {"this_calculation": ["The learned potential PET-MAD, first guess at the structure, which DFT may not use (49 atoms): 22 s on 4 vCPUs (AMD EPYC).", "r²SCAN single point, 5 runs (49 atoms): from 9 s (12 k-points) to 45 s (75 k-points) on 16 vCPUs (AMD EPYC), summing to 2.1 min.", "r²SCAN relaxation, 2 runs (49 atoms, 8 steps): 23 s (12 k-points) and 37 s (18 k-points) on 16 vCPUs.", "r²SCAN0 relaxation (49 atoms, 12 k-points, 10 steps): 4.5 min on 32 vCPUs (Intel Xeon).", "r²SCAN single point with band energies, 2 runs (49 atoms, 18 k-points): 45 s (bands at 51 k-points) and 48 s (bands at 96 k-points) on 16 vCPUs (AMD EPYC).", "r²SCAN0 single point with band energies (49 atoms, 18 k-points, bands at 4 k-points): 67 s on 32 vCPUs (AMD EPYC).", "Together these used 4.3 vCPU-hours."]}}